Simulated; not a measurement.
{"formula": "Eu2HoTaO6", "space_group": "P2_1/c", "property": "infrared spectrum", "method": {"name": "r²SCAN, from the harmonic vibrations at Γ and the Born charges, with those charges from Berry phases, and with the electronic permittivity in HSE06", "program": "our DFT code", "known_error": "In our tests of r²SCAN on 200 measured infrared and Raman lines of 41 crystals, half of the frequencies were within 1.6% and nine in ten within 7%, soft ones worst, but no intensity was compared with a measurement; none of those tests used our PAW files with 4f in the core or was on a magnet."}, "notes": ["In our tests HSE06's electronic permittivity was 5% below the measured one in MnO, but 20 and 51% above it in two compounds of Eu.", "By symmetry, the optical modes are 12Ag + 12Bg, seen in Raman spectra alone; and 17Au + 16Bu, seen in infrared spectra alone.", "Only a few kinds of bond are examined in naming a mode's motion, so it may also stretch others.", "The lines are at their harmonic, transverse frequencies. Stability away from Γ wasn't calculated. Intensities are areas, averaged over directions and for a mole of the formula as it's written. A relative one has the largest as 100, and is null where symmetry forbids the line. Brackets give the direction of the field that is absorbed. Only the main shares of the kinetic energy are given.", "The remaining notes are on the crystal's structure and ground state.", "Ho is calculated as trivalent, with its 4f electrons held in the core, so their moment and levels are left out. Its PAW file is pslibrary's, regenerated with an added f projector that was set by agreement with VASP.", "r²SCAN can make the volume of a compound of divalent Eu 5% too small.", "r²SCAN puts europium's filled 4f states too high, so the real gap may be much wider than r²SCAN's.", "r²SCAN can choose the wrong magnetic order, or give one to a crystal that really has none."], "caution": "The crystal's structure or ground state is in some doubt; see the notes after the results.", "values": {"infrared_active_lines": 33, "strongest_line_cm-1": 258, "its_intensity_km_per_mol": 1786, "total_intensity_km_per_mol": 10703, "highest_polar_longitudinal_frequency_cm-1": 676, "lines": [{"frequency_cm-1": 71, "symmetry": "Au (∥ b)", "relative_intensity": 0, "raman_active": false, "kinetic_energy": "Eu 61%, Ta 17%"}, {"frequency_cm-1": 80, "symmetry": "Bu (⊥ b)", "relative_intensity": 0, "raman_active": false, "kinetic_energy": "Eu 77%, Ho 16%"}, {"frequency_cm-1": 81, "symmetry": "Au (∥ b)", "relative_intensity": 0, "raman_active": false, "kinetic_energy": "Eu 75%"}, {"frequency_cm-1": 85, "symmetry": "Ag", "relative_intensity": null, "raman_active": true, "kinetic_energy": "Eu 95%"}, {"frequency_cm-1": 93, "symmetry": "Bg", "relative_intensity": null, "raman_active": true, "kinetic_energy": "Eu 97%"}, {"frequency_cm-1": 93, "symmetry": "Bu (⊥ b)", "relative_intensity": 0, "raman_active": false, "kinetic_energy": "Ta 48%, Ho 38%"}, {"frequency_cm-1": 99, "symmetry": "Ag", "relative_intensity": null, "raman_active": true, "kinetic_energy": "Eu 88%"}, {"frequency_cm-1": 99, "symmetry": "Au (∥ b)", "relative_intensity": 0, "raman_active": false, "kinetic_energy": "Ho 34%, Eu 32%, Ta 29%"}, {"frequency_cm-1": 102, "symmetry": "Ag", "relative_intensity": null, "raman_active": true, "kinetic_energy": "Eu 93%"}, {"frequency_cm-1": 106, "symmetry": "Au (∥ b)", "relative_intensity": 0, "raman_active": false, "kinetic_energy": "Ho 50%, Ta 39%"}, {"frequency_cm-1": 109, "symmetry": "Bu (⊥ b)", "relative_intensity": 4, "raman_active": false, "kinetic_energy": "Eu 54%, Ta 17%, Ho 16%"}, {"frequency_cm-1": 111, "symmetry": "Bg", "relative_intensity": null, "raman_active": true, "kinetic_energy": "Eu 95%"}, {"frequency_cm-1": 114, "symmetry": "Bg", "relative_intensity": null, "raman_active": true, "kinetic_energy": "Eu 99%"}, {"frequency_cm-1": 123, "symmetry": "Bu (⊥ b)", "relative_intensity": 2, "raman_active": false, "kinetic_energy": "Eu 55%, Ho 21%, Ta 16%"}, {"frequency_cm-1": 123, "symmetry": "Au (∥ b)", "relative_intensity": 2, "raman_active": false, "kinetic_energy": "Eu 56%, Ho 21%, Ta 18%"}, {"frequency_cm-1": 157, "symmetry": "Au (∥ b)", "relative_intensity": 12, "raman_active": false, "kinetic_energy": "Ho 39%, Ta 31%, O 27%"}, {"frequency_cm-1": 165, "symmetry": "Bg", "relative_intensity": null, "raman_active": true, "kinetic_energy": "O 97%"}, {"frequency_cm-1": 173, "symmetry": "Bu (⊥ b)", "relative_intensity": 32, "raman_active": false, "kinetic_energy": "Ho 56%, O 24%, Ta 20%"}, {"frequency_cm-1": 177, "symmetry": "Bu (⊥ b)", "relative_intensity": 34, "raman_active": false, "kinetic_energy": "Ho 50%, O 27%, Ta 22%"}, {"frequency_cm-1": 180, "symmetry": "Ag", "relative_intensity": null, "raman_active": true, "kinetic_energy": "O 80%, Eu 20%"}, {"frequency_cm-1": 185, "symmetry": "Au (∥ b)", "relative_intensity": 11, "raman_active": false, "kinetic_energy": "Ho 53%, Ta 30%, O 17%"}, {"frequency_cm-1": 185, "symmetry": "Bu (⊥ b)", "relative_intensity": 3, "raman_active": false, "kinetic_energy": "Ho 35%, O 25%, Ta 21%"}, {"frequency_cm-1": 192, "symmetry": "Au (∥ b)", "relative_intensity": 4, "raman_active": false, "kinetic_energy": "O 39%, Ho 33%"}, {"frequency_cm-1": 196, "symmetry": "Bg", "relative_intensity": null, "raman_active": true, "kinetic_energy": "O 99%"}, {"frequency_cm-1": 224, "symmetry": "Au (∥ b)", "relative_intensity": 0, "raman_active": false, "kinetic_energy": "O 72%, Ta 19%"}, {"frequency_cm-1": 232, "symmetry": "Ag", "relative_intensity": null, "raman_active": true, "kinetic_energy": "O 98%"}, {"frequency_cm-1": 238, "symmetry": "Bu (⊥ b)", "relative_intensity": 30, "raman_active": false, "kinetic_energy": "O 65%, Ta 30%"}, {"frequency_cm-1": 242, "symmetry": "Au (∥ b)", "relative_intensity": 0, "raman_active": false, "kinetic_energy": "O 90%"}, {"frequency_cm-1": 243, "symmetry": "Bu (⊥ b)", "relative_intensity": 35, "raman_active": false, "kinetic_energy": "O 68%, Ta 27%"}, {"frequency_cm-1": 258, "symmetry": "Au (∥ b)", "relative_intensity": 100, "raman_active": false, "kinetic_energy": "O 66%, Ta 30%"}, {"frequency_cm-1": 275, "symmetry": "Ag", "relative_intensity": null, "raman_active": true, "kinetic_energy": "O 98%"}, {"frequency_cm-1": 281, "symmetry": "Bu (⊥ b)", "relative_intensity": 22, "raman_active": false, "kinetic_energy": "O 74%"}, {"frequency_cm-1": 282, "symmetry": "Bg", "relative_intensity": null, "raman_active": true, "kinetic_energy": "O 96%"}, {"frequency_cm-1": 286, "symmetry": "Au (∥ b)", "relative_intensity": 0, "raman_active": false, "kinetic_energy": "O 84%"}, {"frequency_cm-1": 298, "symmetry": "Bu (⊥ b)", "relative_intensity": 59, "raman_active": false, "kinetic_energy": "O 81%"}, {"frequency_cm-1": 315, "symmetry": "Bu (⊥ b)", "relative_intensity": 59, "raman_active": false, "kinetic_energy": "O 86%"}, {"frequency_cm-1": 339, "symmetry": "Ag", "relative_intensity": null, "raman_active": true, "kinetic_energy": "O 100%"}, {"frequency_cm-1": 344, "symmetry": "Au (∥ b)", "relative_intensity": 5, "raman_active": false, "kinetic_energy": "O 87%"}, {"frequency_cm-1": 348, "symmetry": "Bu (⊥ b)", "relative_intensity": 3, "raman_active": false, "kinetic_energy": "O 94%"}, {"frequency_cm-1": 371, "symmetry": "Bg", "relative_intensity": null, "raman_active": true, "kinetic_energy": "O 99%"}, {"frequency_cm-1": 399, "symmetry": "Bg", "relative_intensity": null, "raman_active": true, "kinetic_energy": "O 100%"}, {"frequency_cm-1": 408, "symmetry": "Ag", "relative_intensity": null, "raman_active": true, "kinetic_energy": "O 100%"}, {"frequency_cm-1": 413, "symmetry": "Ag", "relative_intensity": null, "raman_active": true, "kinetic_energy": "O 100%"}, {"frequency_cm-1": 416, "symmetry": "Au (∥ b)", "relative_intensity": 4, "raman_active": false, "kinetic_energy": "O 87%"}, {"frequency_cm-1": 443, "symmetry": "Bg", "relative_intensity": null, "raman_active": true, "kinetic_energy": "O 100%"}, {"frequency_cm-1": 496, "symmetry": "Bu (⊥ b)", "relative_intensity": 6, "raman_active": false, "kinetic_energy": "O 98%", "motion": "stretches Ta–O"}, {"frequency_cm-1": 500, "symmetry": "Au (∥ b)", "relative_intensity": 0, "raman_active": false, "kinetic_energy": "O 96%", "motion": "stretches Ta–O"}, {"frequency_cm-1": 502, "symmetry": "Au (∥ b)", "relative_intensity": 60, "raman_active": false, "kinetic_energy": "O 98%", "motion": "stretches Ta–O"}, {"frequency_cm-1": 510, "symmetry": "Bu (⊥ b)", "relative_intensity": 55, "raman_active": false, "kinetic_energy": "O 98%", "motion": "stretches Ta–O"}, {"frequency_cm-1": 519, "symmetry": "Au (∥ b)", "relative_intensity": 6, "raman_active": false, "kinetic_energy": "O 98%", "motion": "stretches Ta–O"}, {"frequency_cm-1": 525, "symmetry": "Bu (⊥ b)", "relative_intensity": 48, "raman_active": false, "kinetic_energy": "O 98%", "motion": "stretches Ta–O"}, {"frequency_cm-1": 569, "symmetry": "Ag", "relative_intensity": null, "raman_active": true, "kinetic_energy": "O 100%", "motion": "stretches Ta–O"}, {"frequency_cm-1": 576, "symmetry": "Bg", "relative_intensity": null, "raman_active": true, "kinetic_energy": "O 100%", "motion": "stretches Ta–O"}, {"frequency_cm-1": 582, "symmetry": "Ag", "relative_intensity": null, "raman_active": true, "kinetic_energy": "O 100%", "motion": "stretches Ta–O"}, {"frequency_cm-1": 668, "symmetry": "Bg", "relative_intensity": null, "raman_active": true, "kinetic_energy": "O 100%", "motion": "stretches Ta–O"}, {"frequency_cm-1": 729, "symmetry": "Bg", "relative_intensity": null, "raman_active": true, "kinetic_energy": "O 100%", "motion": "stretches Ta–O"}, {"frequency_cm-1": 760, "symmetry": "Ag", "relative_intensity": null, "raman_active": true, "kinetic_energy": "O 100%", "motion": "stretches Ta–O"}]}, "structure": {"cell": {"a": 5.75, "b": 5.871, "c": 9.983, "beta": 124.93}, "sites": [["Eu", "4e", 0.2621, 0.0456, 0.7497], ["Ho", "2a", 0, 0, 0], ["Ta", "2d", 0.5, 0, 0.5], ["O", "4e", 0.1738, 0.0275, 0.2649], ["O", "4e", 0.2694, 0.6962, 0.0464], ["O", "4e", 0.3582, 0.2233, 0.0509]], "relaxed_in": "r²SCAN", "starting_structure": "a calculated one from the Materials Project"}, "ground_state": {"method": "r²SCAN", "program": "our DFT code", "energy_above_hull_meV_per_atom": 0, "magnetic_order_without_the_4f_moments_of_Ho": "antiferromagnetic"}, "notes_on_the_results": {"notes": ["The Born charges, as means over directions and each element's atoms, are 2.32 for Eu, 4.63 for Ho, 7.20 for Ta and −2.74 for O. A line's dipole needn't follow from the mean Born charges, since their principal values run from −4.22 to −1.83 for O.", "The remaining notes are on the crystal's structure and ground state.", "Learned potentials relaxed some other structures of this formula and put them higher, and DFT didn't calculate them, so one may still be lower.", "Going by its formulas, the lowest mixture of competing phases holds more trivalent Eu than the crystal does. r²SCAN binds that ion too weakly, and so puts the crystal too low against that mixture.", "A further run in VASP shows that spin–orbit coupling may open, close or invert a gap in the ground state."]}, "run_times": {"this_property": ["Our DFT code, r²SCAN finite-difference Γ-point phonons with their ground state (20 atoms, 150 k-points, spin-polarised): 1.7 h on 16 vCPUs (Intel Xeon).", "Our DFT code, r²SCAN single point with Berry-phase polarisation, 31 runs (20 atoms, 245 k-points, spin-polarised): 46 s to 4.1 min each on 16 vCPUs, summing to 65 min.", "Our DFT code, HSE06 single point (20 atoms, 36 k-points, spin-polarised): 4.5 min on 16 vCPUs (AMD EPYC).", "Our DFT code, HSE06 DFPT permittivity and Born charges with their ground state (20 atoms, 36 k-points, spin-polarised): 80 min on 32 vCPUs (Intel Xeon).", "Together these used 88 vCPU-hours."]}}